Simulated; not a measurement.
{"material": "amorphous SiO₂/largely crystalline HfO₂ with an oxide layer of 75% Gd and 25% Ba", "family": "dipole layers between amorphous silica and largely crystalline hafnia", "design": {"dopant": "Ba", "codopant": "Gd", "share": 75}, "added_cations_1e14_per_cm2": {"Ba": 1.81, "Gd": 5.44}, "method": "Learned potentials made this structure. NEP89 quenched the two films, and PET-MAD relaxed them, and then, with every mass set to 25 u, melted the middle of the stack at 5000 K, held it at 3200 K for 4.5 ps, cooled it to 1400 K in 9 ps and then to 100 K, and relaxed it. r²SCAN in VASP at 420 eV (PAW, Γ point, dipole correction) then relaxed it for up to 12 steps, towards 0.12 eV/Å. Atoms tagged 0 stayed where the potentials put them, and those tagged 2 moved as one body. A threshold shift is the vacuum step of a blank, which is the same stack with a layer of HfO₂, less this stack's. The learned potential is poor for open 4f shells, so it melted Y in place of Gd, and only the DFT relaxation tells the two apart. There Gd is trivalent, with its 4f electrons held in the core, so their levels are left out of the gap. Our DFT code has no PAW file of Eu, Gd or Yb with 4f in the core, so VASP calculated these cells. The undoped ones are our DFT code's.", "check_against_measurements": "This method missed its check: for six elements, differences between mean shifts were 0.32 V off, where 0.25 was allowed and predicting no change gives 0.44. That supports a large change's direction, and not its size. The other quantities are unchecked. No measured shift was compared for Ba. Measured with Gd alone, in other stacks: about −0.35 V from a cap of unknown dose, though +0.11 V without the gate's silicon overlayer (Caraveo-Frescas et al., Applied Physics Letters, 2012).", "limits": "There is no silicon channel, gate metal or fixed charge, and the layer was put at the interface by hand. The potentials have no explicit long-range electrostatics. PET-MAD's energies favour large dipoles more than r²SCAN's do, so it probably exaggerates differences between layers. The slab's free faces can set its gap. The melt's height is fixed by an assumed volume for each oxide, which the added thickness mostly repeats.", "note": "This is one small glass. Its step scatters from glass to glass by 0.6 to 1.2 V, depending on the layer, so only the mean of many is a prediction. A state's shares are of its weight inside VASP's PAW spheres, and another division would give other shares.", "zero_of_the_shifts": "The blank only adds HfO₂ to HfO₂, which should shift nothing, yet its vacuum step lies 0.26 ± 0.05 V from that of the stack with no layer, for an unknown cause. So the zero of these shifts is unsure by about that much, and those from the blank were mostly more negative than the measured ones.", "threshold_shift_of_all_cells_V": {"mean": -0.857, "standard_error": 0.074, "cells": 128, "mean_from_the_stack_with_no_layer": -0.592}, "r2SCAN": {"vacuum_step_hafnia_less_silica_eV": 0.04, "slab_gap_eV": 3.304, "highest_filled_state_shares": {"O": 0.91, "Si": 0.0, "Hf": 0.08, "Gd": 0.01, "Ba": 0.0}, "lowest_empty_state_shares": {"O": 0.61, "Si": 0.36, "Hf": 0.0, "Gd": 0.03, "Ba": 0.0}, "threshold_shift_V": -1.409, "largest_force_left_eV_per_angstrom": 0.088, "dopants": {"Ba": {"effective_coordination_number": 5.81, "oxygen_bond_angstrom": 2.752, "share_of_its_oxygens_on_Si": 0.58, "share_of_its_oxygens_on_Hf": 0.58}, "Gd": {"effective_coordination_number": 5.35, "oxygen_bond_angstrom": 2.297, "share_of_its_oxygens_on_Si": 0.46, "share_of_its_oxygens_on_Hf": 0.65}}, "Si_O_Si_bridges": 39, "oxygens_on_one_Si": 17, "O_O_bonds": 0}, "structure_from_the_learned_potentials": {"cell_angstrom": [10.5, 10.5, 29.0], "elements": "O O Si O O O O Si Si O O Si O O O Si O O Si Si Si O O Si O O O Si O O Si Si O O O O O Si Si O O O Si Si O O Si O O Si O O O O O O O O O Si O Si Si O O O O Si Si O O Si Hf O O O Hf Hf O O O Hf O Hf O Hf Hf O O Hf Hf O O O O Hf O O O O Hf Hf O Hf Hf O O O O O O O O O Hf Hf Hf Hf O O O O O Hf O O Hf O O O O Hf O O O Hf Hf O O O Hf O O O O O Gd O O Gd O Gd Gd O Gd Ba O O Ba O O Gd O", "tags": "1000101110101100011011011111001100111011010100010001010111100101000010001122121211112122222221222112121221121122111212221221111111121222112212211111111111111111111", "positions_angstrom": [[5.136, 4.654, 12.06], [0.514, 7.755, 7.852], [7.578, 5.099, 5.89], [5.448, 2.96, 7.244], [6.388, 9.873, 14.618], [6.96, 9.418, 5.673], [8.296, 8.922, 9.233], [10.034, 2.005, 13.366], [2.771, 0.46, 9.309], [1.35, 4.02, 5.306], [8.972, 2.244, 12.145], [0.034, 3.964, 6.29], [0.477, 9.277, 15.706], [4.74, 10.025, 12.456], [3.249, 5.728, 5.536], [6.077, 6.374, 8.144], [7.47, 6.648, 5.316], [1.894, 9.908, 13.479], [0.443, 9.653, 14.136], [3.808, 7.034, 6.3], [5.197, 3.426, 10.967], [0.997, 2.521, 12.939], [5.039, 7.69, 5.471], [7.534, 1.787, 11.574], [0.265, 6.227, 12.018], [7.666, 0.618, 10.48], [6.132, 8.579, 16.937], [3.874, 4.947, 13.058], [6.71, 7.757, 7.577], [0.316, 5.029, 7.482], [8.015, 0.014, 9.029], [9.513, 7.084, 12.641], [4.504, 6.445, 7.674], [2.979, 3.756, 7.377], [6.44, 5.641, 16.419], [2.16, 0.589, 10.699], [9.523, 6.449, 9.218], [4.164, 3.02, 8.201], [8.29, 7.347, 9.81], [7.409, 0.073, 18.461], [4.05, 3.232, 5.053], [1.61, 5.933, 9.674], [5.555, 2.891, 5.638], [1.332, 1.979, 19.287], [9.461, 0.794, 8.484], [3.743, 1.508, 8.61], [9.966, 0.881, 6.954], [6.795, 3.065, 10.9], [0.534, 10.145, 6.642], [2.902, 4.169, 5.786], [2.411, 9.718, 8.381], [6.798, 6.568, 9.633], [6.595, 4.036, 5.126], [4.314, 2.223, 11.462], [0.008, 2.388, 6.678], [6.685, 1.376, 12.901], [3.52, 3.67, 14.012], [2.522, 7.623, 11.498], [10.113, 8.446, 13.354], [0.559, 6.25, 8.492], [9.084, 4.483, 5.724], [5.626, 0.315, 13.554], [1.488, 8.949, 7.296], [4.635, 3.884, 9.493], [8.576, 0.774, 6.144], [6.12, 1.372, 5.463], [6.996, 5.216, 7.425], [7.029, 0.372, 6.399], [1.731, 6.278, 11.294], [2.605, 8.134, 6.41], [6.599, 0.377, 8.023], [6.583, 7.89, 5.952], [9.824, 2.796, 16.742], [5.111, 1.699, 19.606], [6.422, 5.503, 23.939], [1.503, 0.255, 22.133], [4.243, 3.624, 19.784], [2.614, 9.002, 22.414], [7.798, 2.468, 16.468], [9.279, 3.754, 21.934], [3.235, 5.465, 20.292], [1.487, 5.374, 17.796], [2.644, 5.247, 16.029], [9.621, 3.848, 19.923], [3.979, 2.005, 23.903], [4.994, 10.063, 16.214], [0.027, 0.252, 23.52], [4.033, 0.256, 21.939], [9.228, 2.005, 23.894], [2.616, 2.005, 22.423], [7.864, 5.503, 22.411], [9.226, 5.508, 23.89], [6.423, 8.998, 23.939], [1.444, 2.517, 15.845], [1.17, 2.003, 23.947], [5.278, 0.25, 23.524], [4.03, 3.752, 21.939], [2.662, 8.94, 20.261], [0.11, 1.855, 20.34], [6.749, 3.751, 22.132], [3.906, 7.337, 19.814], [5.277, 7.25, 23.517], [0.075, 4.779, 16.435], [5.277, 3.751, 23.525], [7.865, 2.002, 22.416], [5.998, 3.912, 18.82], [5.254, 1.506, 16.959], [1.5, 3.753, 22.133], [5.179, 9.111, 20.014], [8.169, 8.934, 20.316], [9.277, 7.252, 21.928], [6.75, 0.252, 22.129], [8.186, 5.462, 20.252], [3.788, 8.621, 15.406], [6.83, 2.041, 18.203], [0.025, 3.753, 23.522], [6.726, 8.679, 18.884], [2.614, 5.505, 22.417], [1.169, 5.506, 23.941], [9.281, 0.257, 21.932], [10.473, 9.218, 19.338], [4.028, 7.25, 21.933], [6.422, 1.999, 23.943], [3.802, 0.167, 19.672], [8.043, 2.099, 20.141], [2.495, 5.09, 12.164], [9.197, 0.319, 19.68], [2.682, 2.193, 20.279], [8.67, 3.99, 18.164], [0.289, 5.505, 19.793], [3.264, 3.848, 18.112], [0.025, 7.252, 23.514], [0.784, 3.334, 18.507], [1.496, 7.253, 22.122], [3.98, 9.001, 23.889], [7.864, 9.002, 22.409], [7.165, 5.46, 18.296], [5.687, 6.748, 19.006], [6.748, 7.252, 22.122], [1.171, 9.0, 23.939], [9.741, 7.309, 19.64], [9.229, 9.004, 23.884], [3.978, 5.506, 23.894], [9.615, 3.035, 14.569], [9.813, 1.189, 17.936], [8.515, 7.485, 11.418], [3.531, 8.416, 13.208], [0.42, 7.132, 17.902], [4.244, 6.29, 13.883], [2.863, 1.373, 12.736], [3.81, 9.796, 17.846], [4.406, 6.686, 16.26], [1.545, 9.054, 17.694], [8.783, 6.246, 13.791], [3.523, 2.82, 16.183], [8.457, 8.103, 15.689], [4.426, 1.021, 14.494], [1.96, 0.714, 18.53], [7.256, 4.184, 14.361], [8.234, 7.278, 18.255], [9.993, 0.471, 13.876], [1.157, 4.278, 14.56], [2.99, 7.043, 18.011]]}, "structure_after_r2SCAN": {"cell_angstrom": [10.5, 10.5, 29.0], "elements": "O O Si O O O O Si Si O O Si O O O Si O O Si Si Si O O Si O O O Si O O Si Si O O O O O Si Si O O O Si Si O O Si O O Si O O O O O O O O O Si O Si Si O O O O Si Si O O Si Hf O O O Hf Hf O O O Hf O Hf O Hf Hf O O Hf Hf O O O O Hf O O O O Hf Hf O Hf Hf O O O O O O O O O Hf Hf Hf Hf O O O O O Hf O O Hf O O O O Hf O O O Hf Hf O O O Hf O O O O O Gd O O Gd O Gd Gd O Gd Ba O O Ba O O Gd O", "tags": "1000101110101100011011011111001100111011010100010001010111100101000010001122121211112122222221222112121221121122111212221221111111121222112212211111111111111111111", "positions_angstrom": [[5.187, 4.69, 12.015], [0.514, 7.755, 7.852], [7.578, 5.099, 5.89], [5.448, 2.96, 7.244], [6.304, 9.906, 14.415], [6.96, 9.418, 5.673], [8.297, 8.915, 9.232], [9.972, 2.151, 13.2], [2.748, 0.475, 9.303], [1.35, 4.02, 5.306], [8.934, 2.394, 11.965], [0.034, 3.964, 6.29], [0.355, 9.426, 15.535], [4.799, 10.13, 12.172], [3.249, 5.728, 5.536], [6.077, 6.374, 8.144], [7.47, 6.648, 5.316], [1.876, 9.997, 13.345], [0.402, 9.767, 13.964], [3.808, 7.034, 6.3], [5.181, 3.488, 10.896], [0.903, 2.763, 12.787], [5.039, 7.69, 5.471], [7.505, 1.872, 11.458], [0.349, 6.271, 11.993], [7.656, 0.621, 10.461], [6.02, 8.725, 16.746], [3.9, 5.034, 12.984], [6.71, 7.757, 7.577], [0.316, 5.029, 7.482], [8.018, 0.008, 9.028], [9.572, 7.108, 12.594], [4.504, 6.445, 7.674], [2.979, 3.756, 7.377], [6.334, 5.718, 16.255], [2.057, 0.669, 10.648], [9.517, 6.445, 9.197], [4.164, 3.02, 8.201], [8.284, 7.335, 9.8], [7.252, 0.207, 18.305], [4.05, 3.232, 5.053], [1.633, 5.922, 9.625], [5.555, 2.891, 5.638], [1.12, 2.073, 19.094], [9.461, 0.794, 8.484], [3.743, 1.508, 8.61], [9.966, 0.881, 6.954], [6.752, 3.091, 10.704], [0.534, 10.145, 6.642], [2.902, 4.169, 5.786], [2.411, 9.718, 8.381], [6.786, 6.564, 9.628], [6.595, 4.036, 5.126], [4.27, 2.298, 11.366], [0.008, 2.388, 6.678], [6.664, 1.515, 12.804], [3.512, 3.768, 13.924], [2.524, 7.729, 11.341], [10.106, 8.531, 13.202], [0.559, 6.25, 8.492], [9.084, 4.483, 5.724], [5.6, 0.392, 13.35], [1.488, 8.949, 7.296], [4.604, 3.972, 9.437], [8.576, 0.774, 6.144], [6.12, 1.372, 5.463], [6.996, 5.216, 7.425], [7.029, 0.372, 6.399], [1.786, 6.347, 11.212], [2.605, 8.134, 6.41], [6.599, 0.377, 8.023], [6.583, 7.89, 5.952], [9.69, 2.882, 16.578], [4.905, 1.829, 19.395], [6.22, 5.617, 23.729], [1.301, 0.369, 21.923], [4.033, 3.744, 19.608], [2.412, 9.116, 22.205], [7.688, 2.494, 16.302], [9.078, 3.867, 21.725], [3.044, 5.589, 20.108], [1.279, 5.515, 17.654], [2.414, 5.42, 15.855], [9.422, 3.943, 19.735], [3.778, 2.119, 23.694], [4.881, 10.196, 16.023], [-0.175, 0.365, 23.311], [3.831, 0.369, 21.729], [9.026, 2.118, 23.685], [2.415, 2.118, 22.214], [7.662, 5.616, 22.202], [9.025, 5.621, 23.681], [6.221, 9.112, 23.73], [1.259, 2.66, 15.668], [0.969, 2.117, 23.738], [5.076, 0.363, 23.314], [3.828, 3.866, 21.73], [2.486, 9.06, 20.047], [-0.08, 1.965, 20.176], [6.547, 3.864, 21.923], [3.728, 7.456, 19.633], [5.075, 7.364, 23.308], [-0.139, 4.878, 16.318], [5.076, 3.865, 23.315], [7.664, 2.116, 22.207], [5.79, 4.037, 18.651], [5.131, 1.641, 16.761], [1.298, 3.867, 21.924], [5.003, 9.221, 19.819], [7.974, 9.042, 20.126], [9.075, 7.365, 21.718], [6.548, 0.365, 21.92], [7.989, 5.568, 20.061], [3.681, 8.736, 15.257], [6.664, 2.172, 18.036], [-0.177, 3.866, 23.313], [6.548, 8.805, 18.691], [2.412, 5.618, 22.208], [0.968, 5.619, 23.732], [9.08, 0.37, 21.723], [10.278, 9.326, 19.186], [3.826, 7.364, 21.724], [6.22, 2.113, 23.734], [3.642, 0.285, 19.49], [7.861, 2.218, 19.952], [2.583, 5.17, 12.022], [9.016, 0.425, 19.515], [2.477, 2.329, 20.084], [8.44, 4.056, 17.992], [0.077, 5.622, 19.586], [3.064, 4.058, 17.947], [-0.177, 7.366, 23.305], [0.594, 3.454, 18.34], [1.295, 7.367, 21.913], [3.778, 9.114, 23.68], [7.662, 9.115, 22.2], [6.984, 5.561, 18.149], [5.46, 6.877, 18.726], [6.546, 7.366, 21.912], [0.97, 9.113, 23.73], [9.538, 7.43, 19.465], [9.027, 9.117, 23.675], [3.776, 5.619, 23.685], [9.475, 3.108, 14.424], [9.731, 1.293, 17.803], [8.515, 7.434, 11.402], [3.594, 8.549, 13.038], [0.188, 7.256, 17.712], [4.26, 6.39, 13.78], [2.75, 1.551, 12.667], [3.711, 9.942, 17.648], [4.284, 6.815, 16.177], [1.397, 9.171, 17.548], [8.954, 6.228, 13.781], [3.336, 2.968, 16.064], [8.379, 8.192, 15.574], [4.363, 1.036, 14.285], [1.83, 0.84, 18.344], [7.147, 4.244, 14.291], [8.03, 7.386, 18.099], [9.99, 0.59, 13.616], [0.92, 4.55, 14.392], [2.762, 7.176, 17.868]]}, "run_times": ["melt and quench of 2 cells with the learned potential PET-MAD, 64 runs (163 atoms): 2,073 to 5,103 s each on 4 vCPUs (AMD EPYC, Intel Xeon).", "r²SCAN relaxation in VASP, 128 runs (163 atoms): 1,079 to 4,768 s each on 16 vCPUs (AMD EPYC, Intel Xeon).", "HSE06 single point in VASP, 4 runs (163 atoms): 1,829 to 2,457 s each on 16 vCPUs (AMD EPYC, Intel Xeon)."]}